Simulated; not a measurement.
{"formula": "MnGaF5", "space_group": "Immm", "property": "refractive index and optical absorption", "method": {"name": "r²SCAN+U by independent particles, moved to HSE06's gap, without excitons, local fields, phonons or spin–orbit coupling", "program": "dft", "known_error": "We have no test on magnets, and in our tests on 54 other crystals with direct gaps over 1.2 eV, it missed the refractive index measured below the gap by 3% on average."}, "notes": ["In a magnet one shift for all transitions is crude, and those within an ion's own shell, which colour many such crystals, are missing.", "The onsets share the error of HSE06's gap. We have no test on such salts of divalent manganese, and in our tests on ten ionic halides without moments, to which it gave 4 to 6 eV, HSE06 was 1.1 to 2.6 eV narrower than the measured band gap.", "The remaining notes are on the crystal's structure and ground state.", "In our tests on five chlorides and bromides, the gap in r²SCAN with a U was up to 1.5 eV too narrow. We have tested no fluoride, whose gap may be several eV too narrow.", "r²SCAN+U can choose the wrong magnetic order, or give one to a crystal that really has none."], "caution": "The crystal's structure or ground state is in some doubt; see the notes after the results.", "structure": {"cell": {"a": 3.737, "b": 6.342, "c": 7.746}, "sites": [["Mn", "2a", 0, 0, 0], ["Ga", "2c", 0.5, 0.5, 0], ["F", "2d", 0.5, 0, 0.5], ["F", "4h", 0, 0.2992, 0.5], ["F", "4i", 0, 0, 0.2593]], "relaxed_in": "r²SCAN+U (U = 1.7 eV on Mn)", "starting_structure": "a guess, made by putting other elements into a known structure and scaling its cell"}, "values": {"refractive_index_at_long_wavelengths": 1.45, "electronic_permittivity": 2.11, "refractive_index_at_589_nm": 1.46, "refractive_index_at_589_nm_by_polarisation": {"along a": 1.46, "along b": 1.45, "along c": 1.47}, "birefringence_at_long_wavelengths": 0.015, "birefringence_at_589_nm": 0.016, "abbe_number": 78, "onset_of_direct_absorption_at_1_per_μm_eV": 6.09, "onset_above_band_gap_eV": 1.19, "onset_of_direct_absorption_at_10_per_μm_eV": 8.21, "direct_absorption_at_589_nm_per_μm": 0, "efficiency_of_an_ideal_solar_cell_0.5_μm_thick_by_direct_absorption_percent": 0.0}, "ground_state": {"method": "r²SCAN+U", "program": "dft", "energy_above_hull_meV_per_atom": 22, "magnetic_order": "antiferromagnetic"}, "notes_on_the_results": {"notes": ["Every transition is moved up by 1.16 eV, which makes the least direct gap 4.90 eV, as in HSE06. That is also its band gap.", "The transition across r²SCAN+U's least direct gap is forbidden or nearly so: its Kane energy 2|p|²/m is under 0.01 eV. The first transition at that point whose mean Kane energy is 1 eV or more lies 2.95 eV higher.", "Direct absorption that is under 1 per μm, but can still matter in a thick piece, begins at the least direct gap of 4.90 eV.", "Some polarisation reaches 1 per μm at 5.75 eV, and at 6.38 eV all of them do, a spread of 0.63 eV. By axis, it is first reached at 6.25 eV along a, 6.37 eV along b and 5.75 eV along c.", "Up to 12 eV, the mean ε₂, smoothed by 0.1 eV, has peaks of 0.28 at 7.1 eV, 1.5 at 10.1 eV and 1.5 at 11.5 eV.", "The remaining notes are on the crystal's structure and ground state.", "Another structure of this formula, one from Alexandria in space group C2/c, lies 12 meV per atom below the crystal."]}, "run_times": {"this_property": ["HSE06 single point with band energies (14 atoms, 45 k-points, bands at 5 k-points, spin-polarised): 28 s on 16 vCPUs (AMD EPYC).", "r²SCAN+U single point with independent-particle optics (14 atoms, 250 k-points, 114 bands, k·p interpolation between the k-points, spin-polarised): 58 s on 16 vCPUs (AMD EPYC).", "r²SCAN+U single point with independent-particle optics (14 atoms, 250 k-points, 1 k-point for the optics, 35 empty bands, spin-polarised): 21 s on 16 vCPUs (AMD EPYC).", "Together these used 29 vCPU-minutes."]}}